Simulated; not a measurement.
{"formula": "Rb6SbO5Cl", "space_group": "F-43m", "property": "phonon spectrum", "method": {"name": "harmonic phonons by finite displacements in r²SCAN+rVV10", "program": "Our DFT code for the forces and phonopy 4.13 for the interpolation, with our own scripts for the force constants and sums", "known_error": "In our tests of r²SCAN, 11 of 136 crystals with a measured structure had an imaginary mode, and in 7 crystals whose lowest mode was at 20i to 73i cm⁻¹, VASP's lay within 9 cm⁻¹ of it."}, "notes": ["The force constants are from frozen waves at 3 distinct wavevectors, on a superlattice that is at least 15 Å across.", "The LO–TO splitting is from Born charges and ε∞ found by perturbation theory in our DFT code with r²SCAN.", "The optical frequencies at Γ are without the shift of the longitudinal modes.", "The zone's boundary is listed only where a wave doubles the cell.", "The dispersion's lines are in the reciprocal axes of the conventional cell, and run from Γ up to the wave that doubles the primitive cell. A point with * is interpolated, which is least sure for the lowest branches, and can make a real mode imaginary. At ζ = 0 the longitudinal modes have their shift for that direction.", "A negative frequency is an imaginary one.", "The values leave out spin–orbit coupling.", "The remaining notes are on the crystal's structure and ground state.", "The gap in r²SCAN+rVV10 is typically 20 to 30% too narrow, by our tests."], "caution": "Some of these results are doubtful; see the notes after them.", "structure": {"cell": {"a": 11.309}, "sites": [["Rb", "24f", 0.238, 0, 0], ["Sb", "4c", 0.25, 0.25, 0.25], ["O", "4a", 0, 0, 0], ["O", "16e", 0.3461, 0.3461, 0.3461], ["Cl", "4d", 0.75, 0.75, 0.75]], "relaxed_in": "r²SCAN+rVV10", "starting_structure": "a calculated one, made by putting other elements into a structure from the Materials Project or the Crystallography Open Database and relaxing it with the learned potential PET-OMat"}, "values": {"has_imaginary_modes": true, "most_imaginary_frequency_cm-1": -44, "most_imaginary_at": "Γ", "highest_frequency_cm-1": 735, "optical_frequencies_at_gamma_cm-1": [-44, -44, -44, -37, -37, -37, -9, -9, -9, 61, 61, 61, 88, 88, 88, 89, 89, 132, 148, 148, 148, 179, 179, 179, 267, 267, 267, 284, 284, 309, 309, 309, 717, 717, 717, 732], "highest_longitudinal_frequency_at_gamma_cm-1": 734, "frequencies_at_zone_boundary_cm-1": {"L": [-42, -42, -39, -29, -29, 12, 27, 27, 42, 44, 47, 47, 72, 72, 76, 93, 93, 98, 98, 103, 126, 132, 136, 136, 179, 183, 183, 261, 261, 280, 280, 293, 312, 312, 333, 717, 717, 732, 735], "X": [-42, -42, -35, -27, -27, 35, 36, 36, 46, 46, 48, 60, 60, 79, 83, 89, 93, 105, 105, 112, 121, 127, 127, 133, 182, 182, 182, 259, 267, 267, 269, 310, 314, 314, 327, 719, 719, 732, 734]}, "dispersion_cm-1": {"(ζ, 0, 0)": {"ζ = 0": [-44, -44, -37, -37, -37, -9, -9, -9, 0, 0, 0, 21, 61, 61, 61, 88, 88, 89, 89, 89, 132, 148, 148, 158, 179, 179, 179, 267, 267, 284, 284, 294, 309, 309, 332, 717, 717, 732, 734], "ζ = 1/2*": [-43, -43, -36, -32, -32, 20, 20, 27, 37, 37, 41, 57, 61, 61, 68, 84, 89, 91, 91, 102, 126, 141, 141, 148, 181, 181, 181, 267, 267, 269, 277, 305, 311, 311, 329, 718, 718, 732, 734], "ζ = 1": [-42, -42, -35, -27, -27, 35, 36, 36, 46, 46, 48, 60, 60, 79, 83, 89, 93, 105, 105, 112, 121, 127, 127, 133, 182, 182, 182, 259, 267, 267, 269, 310, 314, 314, 327, 719, 719, 732, 734]}, "(ζ, ζ, 0)": {"ζ = 0": [-44, -44, -37, -37, -37, -9, -9, -9, 0, 0, 0, 21, 61, 61, 61, 88, 88, 89, 89, 89, 132, 148, 148, 158, 179, 179, 179, 267, 267, 284, 284, 294, 309, 309, 332, 717, 717, 732, 734], "ζ = 1/2*": [-42, -39, -35, -31, -30, 27, 29, 33, 37, 44, 57, 57, 65, 70, 74, 82, 89, 98, 98, 103, 121, 134, 139, 140, 180, 182, 184, 260, 263, 279, 280, 289, 313, 316, 332, 717, 719, 732, 734], "ζ = 1": [-42, -42, -35, -27, -27, 35, 36, 36, 46, 46, 48, 60, 60, 79, 83, 89, 93, 105, 105, 112, 121, 127, 127, 133, 182, 182, 182, 259, 267, 267, 269, 310, 314, 314, 327, 719, 719, 732, 734]}, "(ζ, ζ, ζ)": {"ζ = 0": [-44, -44, -37, -37, -37, -9, -9, -9, 0, 0, 0, 21, 61, 61, 61, 88, 88, 89, 89, 89, 132, 148, 148, 158, 179, 179, 179, 267, 267, 284, 284, 294, 309, 309, 332, 717, 717, 732, 734], "ζ = 1/4*": [-43, -43, -38, -32, -32, 6, 16, 16, 30, 36, 44, 44, 64, 64, 66, 85, 85, 94, 94, 94, 128, 144, 144, 149, 179, 181, 181, 264, 264, 281, 281, 294, 311, 311, 332, 717, 717, 732, 734], "ζ = 1/2": [-42, -42, -39, -29, -29, 12, 27, 27, 42, 44, 47, 47, 72, 72, 76, 93, 93, 98, 98, 103, 126, 132, 136, 136, 179, 183, 183, 261, 261, 280, 280, 293, 312, 312, 333, 717, 717, 732, 735]}}, "density_of_states": {"bin_width_cm-1": 40, "percent_of_modes": [9, 16, 14, 9, 8, 0, 10, 8, 3, 0, 0, 0, 0, 0, 0, 0, 0, 5, 5], "percent_imaginary": 12.8}, "mean_frequency_cm-1": null, "zero_point_energy_meV_per_atom": null, "vibrational_entropy_J_per_K_mol_atoms": null, "isochoric_heat_capacity_J_per_K_mol_atoms": null}, "ground_state": {"method": "r²SCAN+rVV10", "program": "our DFT code", "energy_above_hull_meV_per_atom": 84, "magnetic_order": "none"}, "notes_on_the_results": {"notes": ["There are imaginary modes at 3 of the 3 wavevectors that were calculated. The lowest calculated mode is 44i cm⁻¹ at Γ. It has 60% of its kinetic energy on Cl and 38% on Rb. Cl moves furthest. So the crystal would distort at 0 K, unless zero-point motion prevents it. Heat can make such a structure stable, which harmonic phonons can't show.", "The sums over the modes don't count as values, since they need every mode to be real. With every imaginary mode, which is 12.8% of all, taken as a real one of the same size, the sums over the zone give a mean frequency of 191 cm⁻¹, a zero-point energy of 35.5 meV per atom, and at 298 K an entropy of 41.0 and a heat capacity of 22.3 J/(K·mol of atoms). The lowest gap in the spectrum runs from 158 to 179 cm⁻¹."]}, "run_times": {"this_property": ["Our DFT code, r²SCAN+rVV10 single point (13 atoms, 4×4×4 k-mesh): 35 s on 4 vCPUs (Intel Xeon).", "Our DFT code, r²SCAN+rVV10 single point, 22 runs: from 5 s (13 atoms, 4×4×4 k-mesh) to 44 s (26 atoms, 32 k-points) on 16 vCPUs, summing to 7.2 min.", "Our DFT code, r²SCAN DFPT permittivity and Born charges with their ground state (13 atoms, 4×4×4 k-mesh, further k-points of its own for the field's response): 15 s on 16 vCPUs (Intel Xeon).", "phonopy, phonon spectrum and thermal properties from given force constants (13 atoms): 2 s on 4 vCPUs (AMD EPYC).", "phonopy, phonon density of states from given force constants (13 atoms): 2 s on 4 vCPUs (AMD EPYC).", "phonopy, phonon dispersion from given force constants (13 atoms): 2 s on 4 vCPUs (AMD EPYC).", "Together these used 2.0 vCPU-hours."]}}